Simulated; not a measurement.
{"formula": "Ca2Al2O5", "space_group": "Ima2", "property": "point defect", "of": {"defect": "Li on Ca's site"}, "method": {"name": "DD-RSH-CAM supercell at one k-point, with the atoms relaxed from where r²SCAN left them after a search in PBEsol, and corrected for its size, with r²SCAN's changes of energy in a larger supercell of 216 atoms", "program": "VASP 6.6.1, with our DFT code for the band gap and the permittivities, and pydefect 0.10.1 for the correction", "known_error": "Four deep acceptors' levels were 0.4 to 1.2 eV deeper than measured; those tests had no larger supercell and no relaxation in the hybrid."}, "notes": ["Charges from +1 to −1 were calculated, in a supercell of 90 atoms whose images lie 11.0 Å apart. There, at one mean-value k-point, away from Γ, VASP relaxed 29 defect structures with PBEsol, and then, with r²SCAN, the best at each charge that the defect held. A relaxation stops, often at its first step in the second functional, once it is predicted to gain under 4 meV more in the first or 8 meV in the second, and that gain is counted. One that runs out of steps may have up to 50 meV left. The size correction (after Kumagai and Oba) uses a static permittivity of 9.8 to 14.3 by axis.", "This Li has no valence electron left to give once the defect's charge is −1, so at +1 the further holes are on the host's atoms. Only the nearest neighbours are listed, so longer bonds may be left out.", "The remaining notes are on the crystal's structure and ground state.", "The measured crystal that matches it was made under high pressure, and may be only metastable at normal pressure.", "The gap in r²SCAN is typically 20 to 30% too narrow, by our tests."], "caution": "Some of these results are doubtful; see the notes after them.", "structure": {"cell": {"a": 14.374, "b": 5.404, "c": 5.228}, "sites": [["Ca", "8c", 0.1074, 0.0245, 0], ["Al", "4a", 0, 0, 0.4936], ["Al", "4b", 0.25, 0.5744, 0.0427], ["O", "4b", 0.25, 0.6365, 0.3791], ["O", "8c", 0.0104, 0.7477, 0.2447], ["O", "8c", 0.1412, 0.0562, 0.4792]], "relaxed_in": "r²SCAN", "starting_structure": "a measured one from the Crystallography Open Database"}, "values": {"host_band_gap_eV": 7.14, "stable_charges": [1, 0, -1], "further_charges_may_be_stable": true, "transition_levels": [{"charges": "+1/0", "above_valence_band_eV": 1.58, "below_conduction_band_eV": 5.56}, {"charges": "0/-1", "above_valence_band_eV": 1.82, "below_conduction_band_eV": 5.32}], "capture_of_a_carrier": {"charge_before": 0, "captures": "electron", "zero_phonon_line_eV": 5.32, "relaxation_energy_eV": 1.59, "mean_phonon_energy_meV": 69, "huang_rhys_factor": 23.0, "classical_barrier_to_nonradiative_capture_eV": 2.19, "emission_peak_if_radiative_eV": 3.73, "emission_width_at_300_K_eV": 0.84}}, "ground_state": {"method": "r²SCAN", "program": "our DFT code", "energy_above_hull_meV_per_atom": 0, "magnetic_order": "none"}, "notes_on_the_results": {"notes": ["VASP then relaxed the perfect cell and four of the defect's structures in DD-RSH-CAM, on the same lattice. The perfect cell's atoms moved by up to 0.01 Å, which gained 0.05 eV, and the defect's structures were given the same moves beforehand. The valence-band top is the perfect cell's highest level, moved by r²SCAN's step from its k-point to the true top. The gap of 7.14 eV is DD-RSH-CAM's by our DFT code on r²SCAN's structure, plus the 0.07 eV by which relaxing widened it at the cell's k-point. DD-RSH-CAM's share of exact exchange falls from 100% at short range to 31% at long range, which is the inverse of the crystal's electronic permittivity, and is half way between at 0.3 Å.", "With r²SCAN, VASP also relaxed the states that are stable or nearly so in a larger supercell, of 216 atoms whose images lie 14.4 Å apart, and corrected them likewise. That changed their energies by −0.04 eV at 0 and 0.00 eV at −1. DD-RSH-CAM wasn't run in that cell, and its energies at those charges are given the same changes.", "As the Fermi level rises through the gap, the defect's charge goes from +1 to 0, then −1. (+1/0) lies 1.58 eV above the valence-band top and 5.56 eV below the conduction-band bottom. (0/−1) lies 1.82 eV above the valence-band top and 5.32 eV below the conduction-band bottom.", "Counting from the valence-band top, the study from r²SCAN's energies, in HSE06's gap of 5.3 eV, has (0/−1) at 1.09 eV. That puts (0/−1) 4.21 eV below HSE06's conduction-band bottom. That study's energy at a charge of 0 isn't plain r²SCAN's, whose self-interaction tends to spread a carrier. The trapped hole's energy is taken from its orbital, as calculated in the same structure without that carrier.", "At a charge of −1, it has 6 O at 2.05 to 2.84 Å, where Ca had 8 O at 2.32 to 2.77 Å (of which 2 O are now 2.68 Å away), and lies 0.3 Å off the site. At a charge of 0, with one unpaired electron and 74% of the atoms' spin on one O, it has 6 O at 1.99 to 2.60 Å, where Ca had 8 O at 2.32 to 2.77 Å (of which 2 O are now 2.84 to 3.10 Å away), and lies 0.5 Å off the site. At a charge of +1, it has 6 O at 2.01 to 2.65 Å, where Ca had 8 O at 2.32 to 2.77 Å (of which 2 O are now 2.76 to 3.05 Å away), and lies 0.4 Å off the site, and one O atom has moved 1.1 Å towards the defect's site, and two O have formed a bond of 1.48 Å.", "The defect's own relaxation in DD-RSH-CAM gained 0.11 eV at +1, 0.10 eV at 0 and 0.02 eV at −1. With self-interaction taken out, the study in r²SCAN traps a hole 1.09 eV from the valence-band top, at a charge of 0. Methods can differ by half an eV or more on such a carrier, even on one structure.", "At a charge of 0 the defect can capture an electron from the conduction-band bottom, which frees 5.32 eV. The atoms then move, by 2.1 amu^½ Å in mass-weighted distance, and give 1.59 eV to phonons, so the emission peaks at 3.73 eV. Of that relaxation, 0.44 eV is the correction for the cell's size, mostly for the ions' polarisation beyond it. The motion and its forces are only those within the cell. By the forces that set off that motion, the phonons' mean energy is 69 meV, and so the Huang–Rhys factor is 23. That makes the band 0.78 eV wide at half its height in the cold, and 0.84 eV at 300 K. The two states' parabolas cross 2.2 eV up, which is the classical barrier to capture without light. Any error in DD-RSH-CAM's gap passes into these energies. Stiff modes rule the phonons' mean energy, so the Huang–Rhys factor is a lower bound. This hybrid's light wasn't checked against measurement.", "No starting structure put a second hole into the first one's distortion, so a state with two may lie lower than any here, which would deepen its level or add one.", "In the study in r²SCAN, the last hole at a charge of +1 is bound hardly more deeply, if at all, than one that traps itself in the perfect crystal, which gains 0.44 eV with its self-interaction avoided. So it may belong or pass to the host, and that charge may not be stable. In our tests on nine oxides of Zn, Cd or main-group metals, DD-RSH-CAM's gap was always wider than the measured one, by 0.7 eV on average. So this gap may be too wide, and levels may lie nearer one edge or both than is given."]}, "run_times": {"this_property": ["Our DFT code, r²SCAN DFPT permittivity and Born charges with their ground state (18 atoms, 72 k-points, further k-points of its own for the field's response): 16 s on 16 vCPUs (AMD EPYC).", "Our DFT code, RPA@r²SCAN dielectric matrix at one q-point with its ground state (18 atoms, 4 k-points, 847 empty bands, 150 eV screening cutoff): 21 s on 16 vCPUs (AMD EPYC).", "Our DFT code, DD-RSH-CAM single point (18 atoms, 32 k-points): 46 s on 16 vCPUs (AMD EPYC).", "Our DFT code, DD-RSH-CAM's screened stand-in single point with band energies (18 atoms, 32 k-points, bands at 2 k-points): 90 s on 16 vCPUs (AMD EPYC).", "Our DFT code, r²SCAN single point (18 atoms, 72 k-points): 12 s on 4 vCPUs (AMD EPYC).", "Our DFT code, HSE06 single point with band energies (18 atoms, 32 k-points, bands at 2 k-points): 44 s on 16 vCPUs (AMD EPYC).", "Our DFT code, r²SCAN single point with band energies (18 atoms, 128 k-points, bands at 4 k-points): 16 s on 4 vCPUs (AMD EPYC).", "Our DFT code, r²SCAN DFPT Γ-point phonons, permittivity and Born charges with their ground state (18 atoms, 72 k-points, further k-points of its own for the field's response): 36 s on 16 vCPUs (AMD EPYC).", "pydefect, finite-size charge corrections, 44 runs: 2 to 5 s each on 4 vCPUs (AMD EPYC), summing to 1.9 min.", "Its runs, timed or not, include those on the perfect crystal, and the semilocal search for the defect's structures."]}}